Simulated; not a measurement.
{"formula": "Ag3PdF7", "space_group": "Cm", "property": "surface energy and band edges", "of": {"face": "(1 0 0)", "terminations": ["2 F, with half a plane of F at 0.10 Å and Ag3Pd at 1.09 Å beneath it as cut", "half a plane of F, with 2 F at 1.29 Å beneath it as cut"]}, "method": {"name": "r²SCAN on a slab", "program": "dft"}, "notes": ["The cut isn't flat, but goes round some atoms.", "The cut breaks 12.2 Ag–F (2.34 to 2.52 Å) and 1.1 Pd–F (1.93 Å) bonds per nm², besides 2.2 Ag–F (2.63 Å) contacts, for the two new faces together.", "The slab's two sides differ, so its energy and stress are their means, and any pair of numbers is in the order of the terminations.", "The slab is bare and stoichiometric. A learned potential (PET-OMat) chose its cut.", "The remaining notes are on the crystal's structure and ground state.", "r²SCAN puts Cu's and Ag's filled d levels too high, so such a compound's gap is typically 1 to 2 eV too narrow, and can close."], "caution": "Some of these results are doubtful; see the notes after them.", "values": {"mean_surface_energy_J_per_m2": null, "ionisation_energy_eV": null, "electron_affinity_eV": null}, "structure": {"cell": {"a": 7.78, "b": 7.771, "c": 5.798, "beta": 118.3}, "sites": [["Ag", "2a", 0, 0, 0], ["Ag", "4b", 0.0012, 0.2366, 0.406], ["Pd", "2a", 0.4944, 0, -0.0852], ["F", "2a", 0.3564, 0, 0.1218], ["F", "2a", 0.6437, 0, 0.7268], ["F", "2a", 0.98, 0, 0.602], ["F", "4b", 0.1586, 0.3161, 0.1444], ["F", "4b", 0.3318, 0.1788, 0.6825]], "relaxed_in": "r²SCAN", "starting_structure": "a calculated one from the Alexandria database", "slab": {"atoms": 132, "thickness_A": 20.6, "surface_cell": {"a": 7.77, "b": 11.6, "gamma": 90.0}}}, "ground_state": {"method": "r²SCAN", "program": "dft", "energy_above_hull_meV_per_atom": 29, "magnetic_order": "none"}, "notes_on_the_results": {"notes": ["As cut, the slab has an electric field inside, from a polar cut or from charge that passes between its sides, and it wasn't relaxed. Another termination of this face needn't have one. Such a field tilts a slab's levels, and makes its energy depend on its thickness. So its figures are unreliable, and none is given as a value.", "The remaining notes are on the crystal's structure and ground state.", "The crystal's relaxation moved far from the starting structure."], "on_the_method": {"known_error": "None applies, since it gives no value."}}, "run_times": {"this_property": ["The learned potential PET-OMat, first guess at the structure, which DFT may not use (11 atoms): 10 s on 4 vCPUs (AMD EPYC).", "The learned potential PET-OMat, screening and relaxations of candidate slabs, 4 runs (at most 128 atoms): from 2.9 min (1 face) to 13 min (13 faces) on 16 vCPUs (AMD EPYC), summing to 24 min.", "r²SCAN single point, 25 runs: from 18 s (22 atoms, 144 k-points) to 13 min (110 atoms, 50 k-points, cell with vacuum) on 16 vCPUs, summing to 56 min.", "r²SCAN single point, 5 runs: from 53 s (11 atoms, 200 k-points) to 69 s (11 atoms, 240 k-points) on 4 vCPUs (Intel Xeon), summing to 5.1 min.", "r²SCAN relaxation in a fixed cell, 6 runs (cell with vacuum): from 37 s (33 atoms, 20 k-points, 8 steps) to 2.2 min (66 atoms, 12 k-points, 4 steps) on 16 vCPUs, summing to 8.0 min.", "r²SCAN single point with band energies, 3 runs (cell with vacuum): from 57 s to 2.0 min (both of those: 44 atoms, 30 k-points, bands at 38 k-points) on 16 vCPUs, summing to 4.8 min.", "r²SCAN single point with band energies, 2 runs (11 atoms, bands at 1 k-point): 21 s (100 k-points) and 26 s (128 k-points) on 4 vCPUs (Intel Xeon).", "HSE06 single point with band energies (11 atoms, 100 k-points, bands at 6 k-points): 23 s on 16 vCPUs (AMD EPYC).", "HSE06 single point, 3 runs (9 k-points, cell with vacuum): from 44 s (33 atoms) to 2.9 min (44 atoms) on 16 vCPUs, summing to 5.4 min.", "Together these used 27 vCPU-hours.", "These runs were for 7 cuts of its faces together."]}}